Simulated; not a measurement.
{"formula": "Ca4Pt2Zn3", "space_group": "C2/m", "property": "orbital make-up of the electronic states", "method": {"name": "r²SCAN, with Löwdin's projections of the states", "program": "our DFT code", "known_error": "In our tests on 61 crystals, our DFT code and VASP agreed within 0.05 eV on a centre and 1 point on a share nine times in ten, but another choice of orbitals often changes a share by 10 to 60% of itself, and typically moves a centre by 0.1 eV, or by 0.3 for an early metal's d and 0.7 for a metal's p."}, "notes": ["Our DFT code projects the states on free atoms' orbitals, made orthogonal by Löwdin's method, and our own script averages over energy, so counts and shares are approximate.", "A shell's centre is the mean energy of the middle 80% of its filled states, over all its element's atoms, and its marks are the means around their 10% and 90% points. Its count includes its share of the bonds, so a formally empty shell has one too.", "In our tests against measurement (in arXiv:1505.05245 and arXiv:2007.11150), r²SCAN put the d states of Zn and Cd 1.6 to 3.2 eV too high.", "Energies are from the Fermi level, and states are counted down to −12 eV, or −17 for Zn 3d. A shell may have gaps between its marks, so its centre is a mean and needn't be a level. Weight in a distant band can pull a mark far out, and the centre too.", "Densities of states are of both spins, and are converged to about 5%, except beside narrow peaks and in dips. Those at the Fermi level are averaged over about 0.1 eV, so beside a steep edge they take in its tail.", "The empty d shell of Ca is projected on for the shares, and not for the counts.", "The d shell of Ca is wide enough to take in part of the neighbours' states, so its weight at the Fermi level can be too high.", "These states are calculated without spin–orbit coupling, which would split Pt 5d."], "caution": "Some of these results are doubtful; see the notes after them.", "structure": {"cell": {"a": 15.599, "b": 4.116, "c": 6.991, "beta": 108.77}, "sites": [["Ca", "4i", 0.2298, 0, 0.185], ["Ca", "4i", 0.4249, 0, 0.6354], ["Pt", "4i", 0.4018, 0, 0.0521], ["Zn", "2a", 0, 0, 0], ["Zn", "4i", 0.0974, 0, 0.7279]], "relaxed_in": "r²SCAN", "starting_structure": "a calculated one from the Alexandria database"}, "values": {"filled_shells": {"Pt 5d": {"electrons_per_atom": 9.5, "centre_eV": -3.31, "lower_mark_eV": -4.6, "upper_mark_eV": -2.3}, "Zn 3d": {"electrons_per_atom": 10.0, "centre_eV": -7.34, "lower_mark_eV": -7.6, "upper_mark_eV": -7.1}}, "states_at_the_fermi_level_per_eV_per_atom": 0.47, "mean_states_per_eV_per_atom_in_ranges_from_the_fermi_level": {"−1.5 to 0 eV": 0.42, "−0.3 to 0 eV": 0.49, "0 to 0.3 eV": 0.48, "0 to 1.5 eV": 0.57}, "shares_at_the_fermi_level_percent": {"Ca 3d": 44, "Pt 5d": 6, "the rest": 50}, "states_at_the_fermi_level_per_eV_per_atom_of_its_element": {"Ca 3d": 0.46, "Pt 5d": 0.12, "Zn 3d": 0.006}}, "ground_state": {"method": "r²SCAN", "program": "our DFT code", "energy_above_hull_meV_per_atom": 57, "magnetic_order": "none"}, "notes_on_the_results": {"notes": ["Within 1.5 eV of the Fermi level the density of states, per eV and atom and averaged over about 0.1 eV, is highest (0.72) at the upper end of that range. Within 1.5 eV of the Fermi level it is lowest (0.32) at −1.10 eV.", "The rest of the states lies in shells that aren't named, such as most elements' outer s, or in no orbital, as between the atoms. At the Fermi level it is so large that the named shells are a poor description. Most metals' empty p shells aren't projected on, so their neighbours' counts and shares take in part of that weight."]}, "run_times": {"this_property": ["Our DFT code, r²SCAN single point with density of states, 2 runs (9 atoms, 486 k-points, 2,890-point k-mesh for the density of states): 60 to 70 s each on 16 vCPUs (AMD EPYC).", "Of these, the runs added for the analysis of the shells (methods run: r²SCAN) used 16 vCPU-minutes.", "Of these, the runs added for the analysis of the Fermi level (methods run: r²SCAN) used 19 vCPU-minutes.", "A calculation may also rest on runs that weren't added for it."]}}